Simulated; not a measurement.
{"formula": "ZnS", "space_group": "P3m1", "property": "orbital make-up of the electronic states", "method": {"name": "r²SCAN, with Löwdin's projections of the states", "program": "our DFT code", "known_error": "In our tests on 61 crystals, our DFT code and VASP agreed within 0.05 eV on a centre and 1 point on a share nine times in ten, but another choice of orbitals often changes a share by 10 to 60% of itself, and typically moves a centre by 0.1 eV, or by 0.3 for an early metal's d and 0.7 for a metal's p."}, "notes": ["Our DFT code projects the states on free atoms' orbitals, made orthogonal by Löwdin's method, and our own script averages over energy, so counts and shares are approximate.", "A shell's centre is the mean energy of the middle 80% of its filled states, over all its element's atoms, and its marks are the means around their 10% and 90% points. Its count includes its share of the bonds, so a formally empty shell has one too.", "In our tests against measurement (in arXiv:1505.05245 and arXiv:2007.11150), r²SCAN put the d states of Zn and Cd 1.6 to 3.2 eV too high.", "Energies are from the valence-band top, and states are counted down to −17 eV. A shell may have gaps between its marks, so its centre is a mean and needn't be a level. Weight in a distant band can pull a mark far out, and the centre too.", "The shares of the highest filled and the lowest empty state are means over any states that are degenerate with them. Those within 0.3 eV can differ, since a flatter band nearby can outweigh that state.", "The remaining notes are on the crystal's structure and ground state.", "The gap in r²SCAN is typically 20 to 30% too narrow, by our tests."], "caution": "Some of these results are doubtful; see the notes after them.", "structure": {"cell": {"a": 3.81, "c": 62.266}, "sites": [["Zn", "1a", 0, 0, 0], ["Zn", "1a", 0, 0, 0.1001], ["Zn", "1a", 0, 0, 0.2501], ["Zn", "1a", 0, 0, 0.4001], ["Zn", "1a", 0, 0, 0.55], ["Zn", "1a", 0, 0, 0.6501], ["Zn", "1a", 0, 0, 0.8], ["Zn", "1b", "1/3", "2/3", 0.05], ["Zn", "1b", "1/3", "2/3", 0.2], ["Zn", "1b", "1/3", "2/3", 0.3001], ["Zn", "1b", "1/3", "2/3", 0.45], ["Zn", "1b", "1/3", "2/3", 0.6], ["Zn", "1b", "1/3", "2/3", 0.75], ["Zn", "1b", "1/3", "2/3", 0.9], ["Zn", "1c", "2/3", "1/3", 0.1501], ["Zn", "1c", "2/3", "1/3", 0.3501], ["Zn", "1c", "2/3", "1/3", 0.5], ["Zn", "1c", "2/3", "1/3", 0.7], ["Zn", "1c", "2/3", "1/3", 0.8499], ["Zn", "1c", "2/3", "1/3", 0.95], ["S", "1a", 0, 0, 0.0375], ["S", "1a", 0, 0, 0.1376], ["S", "1a", 0, 0, 0.2876], ["S", "1a", 0, 0, 0.4375], ["S", "1a", 0, 0, 0.5874], ["S", "1a", 0, 0, 0.6875], ["S", "1a", 0, 0, 0.8375], ["S", "1b", "1/3", "2/3", 0.0876], ["S", "1b", "1/3", "2/3", 0.2375], ["S", "1b", "1/3", "2/3", 0.3376], ["S", "1b", "1/3", "2/3", 0.4875], ["S", "1b", "1/3", "2/3", 0.6376], ["S", "1b", "1/3", "2/3", 0.7875], ["S", "1b", "1/3", "2/3", 0.9375], ["S", "1c", "2/3", "1/3", 0.1875], ["S", "1c", "2/3", "1/3", 0.3876], ["S", "1c", "2/3", "1/3", 0.5375], ["S", "1c", "2/3", "1/3", 0.7375], ["S", "1c", "2/3", "1/3", 0.8874], ["S", "1c", "2/3", "1/3", 0.9875]], "relaxed_in": "r²SCAN", "starting_structure": "a calculated one from the Materials Project"}, "values": {"filled_shells": {"Zn 3d": {"electrons_per_atom": 10.0, "centre_eV": -6.13, "lower_mark_eV": -6.5, "upper_mark_eV": -5.2}, "S 3p": {"electrons_per_atom": 5.2, "centre_eV": -2.62, "lower_mark_eV": -5.8, "upper_mark_eV": -0.8}}, "shares_within_0.3_eV_of_the_valence_band_top_percent": {"S 3p": 88, "Zn 3d": 10, "the rest": 2}, "shares_within_0.3_eV_of_the_conduction_band_bottom_percent": {"S 3p": 5, "the rest": 95}, "shares_of_the_highest_filled_state_percent": {"S 3p": 89, "Zn 3d": 10, "the rest": 1}, "shares_of_the_lowest_empty_state_percent": {"the rest": 100}}, "ground_state": {"method": "r²SCAN", "program": "our DFT code", "energy_above_hull_meV_per_atom": 0, "magnetic_order": "none"}, "notes_on_the_results": {"notes": ["The rest of the states lies in shells that aren't named, such as most elements' outer s, or in no orbital, as between the atoms. At the conduction-band bottom it is so large that the named shells are a poor description. Most metals' empty p shells aren't projected on, so their neighbours' counts and shares take in part of that weight."]}, "run_times": {"this_property": ["Our DFT code, r²SCAN single point with density of states (40 atoms, 192 k-points, 867-point k-mesh for the density of states): 6.1 min on 16 vCPUs (AMD EPYC)."]}}